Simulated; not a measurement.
{"fragment": "HCHO", "formula": "CH2O", "face": "RuAl(100)", "about": "Part of a network of reactions for the thermal atomic layer deposition of RuAl on itself. The slab was cut from the crystal at rev-vdW-DF2's lattice (a = 2.993 Å), and is 8.8 Å thick, with its lowest 57% of atoms held and Al outermost. In rev-vdW-DF2 it had the lowest surface energy of 8 endings of 5 low-index faces that aren't polar, each in its smallest cell, at chemical potentials midway between those of the film's equilibria with its two neighbouring solids. In rev-vdW-DF2's tests of this slab with Cl, CO and an adatom, a finer k-mesh than the energies' moved an energy of adsorption by up to 0.02 eV (0.9%), a wider cell (where the site was the same) by 0.02 eV (0.9%), and more held layers by 0.02 eV (1.2%), where the percentages are of those energies' mean size.", "method": "Plane-wave PAW DFT. rev-vdW-DF2 made the structures and vibrations, from starts that learned potentials proposed, and r²SCAN+rVV10, optB88-vdW and RPBE are single points on those structures. optB88-vdW is close kin to rev-vdW-DF2, so their agreement shows little, and RPBE has no dispersion, so it binds large fragments too weakly. A star marks what is adsorbed. Each fragment is alone in its cell on a clean face, where a film that grows is crowded and rough. Energies are electronic, with no zero-point energy unless they say so. The slab is Al48Ru36, with its lowest 48 atoms held, in a cell of 1.07 nm² by 25 Å, with a dipole correction. Its k-mesh is 2×2 shifted for structures and 3×3 for energies, which are extrapolated from a Gaussian smearing of 0.2 eV. Each energy had a search for lower electronic states. rev-vdW-DF2's also tested for a magnet, and the other methods have spin only where it found one. Free molecules and solids were relaxed in rev-vdW-DF2 too, in cells and meshes of their own, and each method has one cutoff for them and the slab. Atoms count as bonded within 1.22 times the sum of their covalent radii plus 0.1 Å, and hollows of different stacking aren't told apart. Wavenumbers are with the slab held still, so by the reduced mass the stretch of a bond to one of its atoms is too low, by up to about half where that atom is much the lighter.", "search": "The learned potential PET-MAD relaxed 40 starts, which were made by docking it at random sites. It then tried 16 changes to the lowest. Another learned potential relaxed 96 more starts. DFT relaxed 2 of the proposed structures.", "known_errors": ["Against 9 binding energies of H, O and small molecules on Ru, Rh and Ir, derived from measurements, the mean absolute error was 0.33 eV (29% of the mean size) in rev-vdW-DF2, 0.49 (43%) in r²SCAN+rVV10, 0.33 (29%) in optB88-vdW and 0.29 (25%) in RPBE. In rev-vdW-DF2, all of them were too strong. RPBE's error is mostly that of NH₃ and two alkanes, which it binds too weakly or not at all. In rev-vdW-DF2, 7 differences between them of over 0.2 eV (0.61 on average) were 25% off, and 100% had the right sign. So rev-vdW-DF2 missed our pass mark (0.2 eV and 25%, with differences under 50% off and 85% right in sign). Trends between faces are barely tested. No measured case had a halogen, a precursor or a large ligand, or was on Mo or a compound.", "A random 75 early fragments were searched again, about three times as hard and from another seed. In rev-vdW-DF2 that found a state over 0.1 eV lower (3% of a mean formation energy) in 6 of them, by at most 0.8 eV. The larger ones among them had had about 50 to 65 starts on PET-MAD, where later ones have 112."], "adsorption_energy_eV": {"reaction": "HCHO(g) → HCHO*", "rev-vdW-DF2": -1.89, "r²SCAN+rVV10": -1.84, "optB88-vdW": -2.01, "RPBE": -1.42, "range": "0.59 eV, 33% of their mean size (0.17 eV without RPBE)", "signs": "agree"}, "formation_energy_eV": {"reaction": "CH4(g) + H2O(g) → HCHO* + 2 H2(g)", "rev-vdW-DF2": 0.44, "r²SCAN+rVV10": 0.77, "optB88-vdW": 0.26, "RPBE": 0.95, "range": "0.69 eV, 114% of their mean size (0.51 eV without RPBE)", "signs": "agree"}, "desorption": {"about": "Whole, by detailed balance with an ideal gas, assuming that every collision sticks with no barrier, on 15 sites a nm². It may react sooner. The adsorbate's atoms vibrate harmonically on a rigid slab, with imaginary modes and those under 50 cm⁻¹ raised to that, which understates the entropy of what is loosely bound.", "°C": [200, 300, 400], "rev-vdW-DF2_zero_point_change_on_adsorbing_eV": 0.07, "free_energy_of_adsorption_at_10_Pa_eV": {"rev-vdW-DF2": [-0.64, -0.38, -0.14], "r²SCAN+rVV10": [-0.58, -0.33, -0.08], "optB88-vdW": [-0.75, -0.5, -0.25], "RPBE": [-0.17, 0.09, 0.33]}, "log10_rate_constant_per_s": {"rev-vdW-DF2": [-2.6, 0.7, 3.1], "r²SCAN+rVV10": [-2.1, 1.2, 3.5], "optB88-vdW": [-3.8, -0.3, 2.2], "RPBE": [2.4, 4.9, 6.6], "range": [6.2, 5.2, 4.4], "range_without_RPBE": [1.7, 1.5, 1.3]}}, "in_rev-vdW-DF2": {"bonded": "C to 1 Al; O to 1 Al", "bonds_to_the_slab_Å": {"C1–Al(s)": [2.05], "O4–Al(s)": [1.76]}, "own_bonds_Å": {"C1–H2": 1.11, "C1–H3": 1.11, "C1–O4": 1.45}, "bader_charge_e": -1.55, "bader_charges_e": {"C1": -0.17, "H2": -0.03, "H3": -0.03, "O4": -1.31}, "work_function_eV": {"clean": 3.36, "with_it": 4.05}, "largest_move_of_a_slab_atom_Å": 0.28, "wavenumbers_cm-1": "92 121 209 461 514 568 898 1156 1160 1392 2839 2871", "poses_and_their_eV_above_it_on_the_structures_mesh": [["C to 1 Al; O to 1 Al", 0.0], ["C to 1 Al; O to 2 Al", 0.08]], "structure_Å": "C1 0.00 0.00 2.11; H2 0.88 -0.27 2.73; H3 -0.59 0.71 2.73; O4 -0.79 -1.19 1.89; Al(s) 0.50 0.75 0.28; Al(s) -1.10 -1.65 0.22"}, "run_times": ["a search for a fragment's poses with the learned potential PET-MAD (88 atoms): 162 s on 16 vCPUs (AMD EPYC).", "relaxations with a learned potential, and not DFT (88 atoms): 12 s on one shared H100.", "rev-vdW-DF2 relaxation of a slab, 3 runs (84 to 88 atoms): 28 to 67 s each on 16 vCPUs (AMD EPYC).", "rev-vdW-DF2 single point on a slab, with a search for lower electronic states, 4 runs (84 to 88 atoms): 19 to 323 s each on 16 vCPUs (AMD EPYC).", "r²SCAN+rVV10 single point on a slab, with a search for lower electronic states, 2 runs (84 to 88 atoms): 89 to 173 s each on 16 vCPUs (AMD EPYC).", "optB88-vdW single point on a slab, with a search for lower electronic states, 2 runs (84 to 88 atoms): 42 to 62 s each on 16 vCPUs (AMD EPYC).", "RPBE single point on a slab, with a search for lower electronic states, 2 runs (84 to 88 atoms): 21 to 51 s each on 16 vCPUs (AMD EPYC).", "rev-vdW-DF2 force constants of an adsorbate by finite differences in the DFT code (88 atoms): 381 s on 16 vCPUs (AMD EPYC)."]}